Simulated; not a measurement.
{"formula": "BaEr2S4", "space_group": "Pnma", "property": "infrared spectrum", "method": {"name": "r²SCAN, from the harmonic vibrations at Γ and the Born charges", "program": "our DFT code", "known_error": "In our tests of r²SCAN on 200 measured infrared and Raman lines of 41 crystals, half of the frequencies were within 1.6% and nine in ten within 7%, soft ones worst, but no intensity was compared with a measurement; none of those tests used our PAW files with 4f in the core."}, "notes": ["By symmetry, the optical modes are 14Ag + 7B1g + 14B2g + 7B3g, seen in Raman spectra alone; 13B1u + 6B2u + 13B3u, seen in infrared spectra alone; and 7Au, seen in neither.", "Only a few kinds of bond are examined in naming a mode's motion, so it may also stretch others.", "The lines are at their harmonic, transverse frequencies. Stability away from Γ wasn't calculated. Intensities are areas, averaged over directions and for a mole of the formula as it's written. A relative one has the largest as 100, and is null where symmetry forbids the line. Brackets give the direction of the field that is absorbed. Only the main shares of the kinetic energy are given.", "The remaining notes are on the crystal's structure and ground state.", "Er is calculated as trivalent, with its 4f electrons held in the core, so their moment and levels are left out. Its PAW file is pslibrary's, regenerated with an added f projector that was set by agreement with VASP.", "The gap in r²SCAN is usually too narrow, but the 4f levels that are left out, above all Pr's and Tb's, can really lie inside a wide gap, and make the real one narrower still."], "structure": {"cell": {"a": 12.227, "b": 4.001, "c": 14.422}, "sites": [["Ba", "4c", 0.2416, 0.25, 0.1624], ["Er", "4c", 0.0656, 0.25, 0.3913], ["Er", "4c", 0.0792, 0.25, 0.8988], ["S", "4c", 0.0816, 0.25, 0.5763], ["S", "4c", 0.2934, 0.25, 0.8396], ["S", "4c", 0.3774, 0.25, 0.5235], ["S", "4c", 0.4765, 0.25, 0.2832]], "relaxed_in": "r²SCAN", "starting_structure": "a measured one from the Crystallography Open Database"}, "values": {"infrared_active_lines": 32, "strongest_line_cm-1": 184, "its_intensity_km_per_mol": 1108, "total_intensity_km_per_mol": 3159, "highest_polar_longitudinal_frequency_cm-1": 332, "lines": [{"frequency_cm-1": 46, "symmetry": "Ag", "relative_intensity": null, "raman_active": true, "kinetic_energy": "Er 62%, Ba 22%, S 16%"}, {"frequency_cm-1": 48, "symmetry": "Au", "relative_intensity": null, "raman_active": false, "kinetic_energy": "Er 70%"}, {"frequency_cm-1": 49, "symmetry": "B3u (∥ a)", "relative_intensity": 0, "raman_active": false, "kinetic_energy": "Er 60%, Ba 23%, S 17%"}, {"frequency_cm-1": 50, "symmetry": "Au", "relative_intensity": null, "raman_active": false, "kinetic_energy": "Er 86%"}, {"frequency_cm-1": 53, "symmetry": "B1u (∥ c)", "relative_intensity": 0, "raman_active": false, "kinetic_energy": "Er 60%, Ba 25%"}, {"frequency_cm-1": 56, "symmetry": "B1g", "relative_intensity": null, "raman_active": true, "kinetic_energy": "Er 65%, Ba 24%"}, {"frequency_cm-1": 58, "symmetry": "B3u (∥ a)", "relative_intensity": 0, "raman_active": false, "kinetic_energy": "Er 61%, Ba 22%, S 17%"}, {"frequency_cm-1": 59, "symmetry": "B2u (∥ b)", "relative_intensity": 0, "raman_active": false, "kinetic_energy": "Er 89%"}, {"frequency_cm-1": 65, "symmetry": "B3g", "relative_intensity": null, "raman_active": true, "kinetic_energy": "Er 88%"}, {"frequency_cm-1": 66, "symmetry": "B3g", "relative_intensity": null, "raman_active": true, "kinetic_energy": "Er 55%, Ba 37%"}, {"frequency_cm-1": 66, "symmetry": "B2g", "relative_intensity": null, "raman_active": true, "kinetic_energy": "Er 61%, Ba 32%"}, {"frequency_cm-1": 70, "symmetry": "B1g", "relative_intensity": null, "raman_active": true, "kinetic_energy": "Er 74%, Ba 18%"}, {"frequency_cm-1": 71, "symmetry": "Ag", "relative_intensity": null, "raman_active": true, "kinetic_energy": "Ba 70%, Er 23%"}, {"frequency_cm-1": 71, "symmetry": "B1u (∥ c)", "relative_intensity": 0, "raman_active": false, "kinetic_energy": "Er 68%, Ba 22%"}, {"frequency_cm-1": 74, "symmetry": "Au", "relative_intensity": null, "raman_active": false, "kinetic_energy": "Ba 82%, Er 15%"}, {"frequency_cm-1": 76, "symmetry": "B3g", "relative_intensity": null, "raman_active": true, "kinetic_energy": "Ba 56%, Er 40%"}, {"frequency_cm-1": 76, "symmetry": "B1g", "relative_intensity": null, "raman_active": true, "kinetic_energy": "Ba 55%, Er 43%"}, {"frequency_cm-1": 77, "symmetry": "B2g", "relative_intensity": null, "raman_active": true, "kinetic_energy": "Er 61%, Ba 31%"}, {"frequency_cm-1": 79, "symmetry": "B2u (∥ b)", "relative_intensity": 0, "raman_active": false, "kinetic_energy": "Ba 73%, Er 27%"}, {"frequency_cm-1": 81, "symmetry": "Ag", "relative_intensity": null, "raman_active": true, "kinetic_energy": "Er 51%, Ba 43%"}, {"frequency_cm-1": 92, "symmetry": "B2g", "relative_intensity": null, "raman_active": true, "kinetic_energy": "Ba 42%, Er 38%, S 19%"}, {"frequency_cm-1": 94, "symmetry": "B1u (∥ c)", "relative_intensity": 0, "raman_active": false, "kinetic_energy": "Er 80%, S 17%"}, {"frequency_cm-1": 95, "symmetry": "B3u (∥ a)", "relative_intensity": 0, "raman_active": false, "kinetic_energy": "Er 61%, Ba 25%"}, {"frequency_cm-1": 107, "symmetry": "Ag", "relative_intensity": null, "raman_active": true, "kinetic_energy": "Er 92%"}, {"frequency_cm-1": 108, "symmetry": "B1u (∥ c)", "relative_intensity": 2, "raman_active": false, "kinetic_energy": "Ba 76%, Er 21%"}, {"frequency_cm-1": 110, "symmetry": "B3u (∥ a)", "relative_intensity": 4, "raman_active": false, "kinetic_energy": "Ba 63%, Er 32%"}, {"frequency_cm-1": 114, "symmetry": "B2g", "relative_intensity": null, "raman_active": true, "kinetic_energy": "Ba 66%, Er 27%"}, {"frequency_cm-1": 121, "symmetry": "B2g", "relative_intensity": null, "raman_active": true, "kinetic_energy": "Er 79%"}, {"frequency_cm-1": 127, "symmetry": "Ag", "relative_intensity": null, "raman_active": true, "kinetic_energy": "Er 59%, Ba 29%"}, {"frequency_cm-1": 128, "symmetry": "B3u (∥ a)", "relative_intensity": 0, "raman_active": false, "kinetic_energy": "Er 49%, Ba 41%"}, {"frequency_cm-1": 129, "symmetry": "B1u (∥ c)", "relative_intensity": 1, "raman_active": false, "kinetic_energy": "Ba 48%, Er 41%"}, {"frequency_cm-1": 133, "symmetry": "B2g", "relative_intensity": null, "raman_active": true, "kinetic_energy": "Er 82%"}, {"frequency_cm-1": 142, "symmetry": "Ag", "relative_intensity": null, "raman_active": true, "kinetic_energy": "Er 45%, Ba 30%, S 24%"}, {"frequency_cm-1": 149, "symmetry": "B2g", "relative_intensity": null, "raman_active": true, "kinetic_energy": "S 86%"}, {"frequency_cm-1": 151, "symmetry": "B1u (∥ c)", "relative_intensity": 2, "raman_active": false, "kinetic_energy": "S 98%"}, {"frequency_cm-1": 153, "symmetry": "B3u (∥ a)", "relative_intensity": 18, "raman_active": false, "kinetic_energy": "S 86%"}, {"frequency_cm-1": 157, "symmetry": "Ag", "relative_intensity": null, "raman_active": true, "kinetic_energy": "S 82%, Er 18%"}, {"frequency_cm-1": 175, "symmetry": "B3u (∥ a)", "relative_intensity": 0, "raman_active": false, "kinetic_energy": "S 84%, Er 15%"}, {"frequency_cm-1": 178, "symmetry": "B1u (∥ c)", "relative_intensity": 53, "raman_active": false, "kinetic_energy": "S 79%, Er 19%"}, {"frequency_cm-1": 181, "symmetry": "Ag", "relative_intensity": null, "raman_active": true, "kinetic_energy": "S 75%, Er 25%"}, {"frequency_cm-1": 184, "symmetry": "B2u (∥ b)", "relative_intensity": 100, "raman_active": false, "kinetic_energy": "S 79%, Er 17%", "motion": "stretches Er–S"}, {"frequency_cm-1": 189, "symmetry": "Au", "relative_intensity": null, "raman_active": false, "kinetic_energy": "S 86%", "motion": "stretches Er–S"}, {"frequency_cm-1": 193, "symmetry": "B1g", "relative_intensity": null, "raman_active": true, "kinetic_energy": "S 89%", "motion": "stretches Er–S"}, {"frequency_cm-1": 194, "symmetry": "Au", "relative_intensity": null, "raman_active": false, "kinetic_energy": "S 87%", "motion": "stretches Er–S"}, {"frequency_cm-1": 197, "symmetry": "B3g", "relative_intensity": null, "raman_active": true, "kinetic_energy": "S 92%", "motion": "stretches Er–S"}, {"frequency_cm-1": 202, "symmetry": "B2u (∥ b)", "relative_intensity": 1, "raman_active": false, "kinetic_energy": "S 90%", "motion": "stretches Er–S"}, {"frequency_cm-1": 207, "symmetry": "B1u (∥ c)", "relative_intensity": 4, "raman_active": false, "kinetic_energy": "S 81%, Er 19%", "motion": "stretches Er–S"}, {"frequency_cm-1": 207, "symmetry": "B3u (∥ a)", "relative_intensity": 41, "raman_active": false, "kinetic_energy": "S 87%", "motion": "stretches Er–S"}, {"frequency_cm-1": 208, "symmetry": "B2g", "relative_intensity": null, "raman_active": true, "kinetic_energy": "S 87%"}, {"frequency_cm-1": 210, "symmetry": "B3g", "relative_intensity": null, "raman_active": true, "kinetic_energy": "S 91%", "motion": "stretches Er–S"}, {"frequency_cm-1": 213, "symmetry": "B2u (∥ b)", "relative_intensity": 2, "raman_active": false, "kinetic_energy": "S 99%", "motion": "stretches Er–S"}, {"frequency_cm-1": 214, "symmetry": "B1g", "relative_intensity": null, "raman_active": true, "kinetic_energy": "S 93%", "motion": "stretches Er–S"}, {"frequency_cm-1": 216, "symmetry": "Au", "relative_intensity": null, "raman_active": false, "kinetic_energy": "S 97%", "motion": "stretches Er–S"}, {"frequency_cm-1": 221, "symmetry": "Ag", "relative_intensity": null, "raman_active": true, "kinetic_energy": "S 93%", "motion": "stretches Er–S"}, {"frequency_cm-1": 221, "symmetry": "B2g", "relative_intensity": null, "raman_active": true, "kinetic_energy": "S 90%", "motion": "stretches Er–S"}, {"frequency_cm-1": 222, "symmetry": "B3u (∥ a)", "relative_intensity": 14, "raman_active": false, "kinetic_energy": "S 84%, Er 16%", "motion": "stretches Er–S"}, {"frequency_cm-1": 225, "symmetry": "Au", "relative_intensity": null, "raman_active": false, "kinetic_energy": "S 99%", "motion": "stretches Er–S"}, {"frequency_cm-1": 226, "symmetry": "B2u (∥ b)", "relative_intensity": 0, "raman_active": false, "kinetic_energy": "S 99%", "motion": "stretches Er–S"}, {"frequency_cm-1": 227, "symmetry": "B3g", "relative_intensity": null, "raman_active": true, "kinetic_energy": "S 100%", "motion": "stretches Er–S"}, {"frequency_cm-1": 228, "symmetry": "Ag", "relative_intensity": null, "raman_active": true, "kinetic_energy": "S 96%", "motion": "stretches Er–S"}, {"frequency_cm-1": 228, "symmetry": "B2g", "relative_intensity": null, "raman_active": true, "kinetic_energy": "S 98%", "motion": "stretches Er–S"}, {"frequency_cm-1": 228, "symmetry": "B1g", "relative_intensity": null, "raman_active": true, "kinetic_energy": "S 98%", "motion": "stretches Er–S"}, {"frequency_cm-1": 231, "symmetry": "B1g", "relative_intensity": null, "raman_active": true, "kinetic_energy": "S 99%", "motion": "stretches Er–S"}, {"frequency_cm-1": 233, "symmetry": "B3g", "relative_intensity": null, "raman_active": true, "kinetic_energy": "S 98%", "motion": "stretches Er–S"}, {"frequency_cm-1": 234, "symmetry": "B1u (∥ c)", "relative_intensity": 29, "raman_active": false, "kinetic_energy": "S 93%", "motion": "stretches Er–S"}, {"frequency_cm-1": 243, "symmetry": "B1u (∥ c)", "relative_intensity": 1, "raman_active": false, "kinetic_energy": "S 91%", "motion": "stretches Er–S"}, {"frequency_cm-1": 249, "symmetry": "Ag", "relative_intensity": null, "raman_active": true, "kinetic_energy": "S 93%", "motion": "stretches Er–S"}, {"frequency_cm-1": 255, "symmetry": "B3u (∥ a)", "relative_intensity": 5, "raman_active": false, "kinetic_energy": "S 96%", "motion": "stretches Er–S"}, {"frequency_cm-1": 259, "symmetry": "B2g", "relative_intensity": null, "raman_active": true, "kinetic_energy": "S 96%", "motion": "stretches Er–S"}, {"frequency_cm-1": 262, "symmetry": "Ag", "relative_intensity": null, "raman_active": true, "kinetic_energy": "S 96%", "motion": "stretches Er–S"}, {"frequency_cm-1": 273, "symmetry": "B3u (∥ a)", "relative_intensity": 0, "raman_active": false, "kinetic_energy": "S 93%", "motion": "stretches Er–S"}, {"frequency_cm-1": 278, "symmetry": "B1u (∥ c)", "relative_intensity": 2, "raman_active": false, "kinetic_energy": "S 89%", "motion": "stretches Er–S"}, {"frequency_cm-1": 287, "symmetry": "B2g", "relative_intensity": null, "raman_active": true, "kinetic_energy": "S 92%", "motion": "stretches Er–S"}, {"frequency_cm-1": 289, "symmetry": "Ag", "relative_intensity": null, "raman_active": true, "kinetic_energy": "S 99%", "motion": "stretches Er–S"}, {"frequency_cm-1": 298, "symmetry": "B1u (∥ c)", "relative_intensity": 0, "raman_active": false, "kinetic_energy": "S 95%", "motion": "stretches Er–S"}, {"frequency_cm-1": 304, "symmetry": "B3u (∥ a)", "relative_intensity": 0, "raman_active": false, "kinetic_energy": "S 85%", "motion": "stretches Er–S"}, {"frequency_cm-1": 305, "symmetry": "B2g", "relative_intensity": null, "raman_active": true, "kinetic_energy": "S 95%", "motion": "stretches Er–S"}, {"frequency_cm-1": 320, "symmetry": "B3u (∥ a)", "relative_intensity": 0, "raman_active": false, "kinetic_energy": "S 99%", "motion": "stretches Er–S"}, {"frequency_cm-1": 320, "symmetry": "B1u (∥ c)", "relative_intensity": 2, "raman_active": false, "kinetic_energy": "S 96%", "motion": "stretches Er–S"}, {"frequency_cm-1": 326, "symmetry": "Ag", "relative_intensity": null, "raman_active": true, "kinetic_energy": "S 96%", "motion": "stretches Er–S"}, {"frequency_cm-1": 329, "symmetry": "B2g", "relative_intensity": null, "raman_active": true, "kinetic_energy": "S 94%", "motion": "stretches Er–S"}]}, "ground_state": {"method": "r²SCAN", "program": "our DFT code", "energy_above_hull_meV_per_atom": 0, "magnetic_order_without_4f_moments": "none"}, "notes_on_the_results": {"notes": ["The Born charges, as means over directions and each element's atoms, are 2.72 for Ba, 3.80 for Er and −2.58 for S. A line's dipole needn't follow from the mean Born charges, since their principal values run from −3.40 to −1.90 for S."]}, "run_times": {"this_property": ["Our DFT code, r²SCAN DFPT Γ-point phonons, permittivity and Born charges with their ground state (28 atoms, 24 k-points, 160-point k-mesh for the field's response in a reduced basis): 34 min on 16 vCPUs (Intel Xeon)."]}}